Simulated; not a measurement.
{"formula": "Sr2CeMnO6", "space_group": "P2_1/c", "property": "altermagnetism and spin splitting", "method": {"name": "r²SCAN+U (U = 1 eV on Ce and 1.7 eV on Mn)", "program": "dft", "known_error": "Its classing of a given order agreed with a second analysis for all 137 antiferromagnets in our tests, and r²SCAN overstated the largest splitting by 40% in the one metal that we set against photoemission (Yang et al., arXiv:2405.12575)."}, "notes": ["The remaining notes are on the crystal's structure and ground state.", "In our tests on oxides, the gap in r²SCAN with a U missed measured ones by 0.5 eV on average, and was about as often too wide as too narrow.", "r²SCAN+U can choose the wrong magnetic order, or give one to a crystal that really has none."], "caution": "Some of these results are doubtful; see the notes after them.", "structure": {"cell": {"a": 5.761, "b": 5.744, "c": 9.921, "beta": 125.07}, "sites": [["Sr", "4e", 0.258, 0.0241, 0.7519], ["Ce", "2a", 0, 0, 0], ["Mn", "2d", 0.5, 0, 0.5], ["O", "4e", 0.2046, 0.0108, 0.2687], ["O", "4e", 0.2766, 0.7059, 0.0341], ["O", "4e", 0.3311, 0.2393, 0.034]], "relaxed_in": "r²SCAN+U (U = 1 eV on Ce and 1.7 eV on Mn)", "starting_structure": "a calculated one from the Alexandria database"}, "values": {"is_altermagnet": true, "largest_spin_moment_within_a_sphere_μB": 2.65, "wave_type": "d", "mean_splitting_in_the_top_1_eV_of_filled_states_eV": 0.017, "mean_splitting_in_the_bottom_1_eV_of_empty_states_eV": 0.005, "largest_splitting_in_those_filled_states_eV": 0.108, "is_clearly_below_other_sorts_of_order": false, "best_other_order_less_best_altermagnet_meV_per_magnetic_atom": -0.5}, "ground_state": {"method": "r²SCAN+U", "program": "dft", "energy_above_hull_meV_per_atom": 47, "magnetic_order": "antiferromagnetic"}, "notes_on_the_results": {"notes": ["These values belong to the calculated collinear order, which may well not be the real one, and another order would have others. With no atom moved, an order that alternates from cell to cell lies 0.5 meV per Mn lower than the order that the search found.", "In the calculated order, spins are opposed in 2/3 of the Mn–Mn pairs at 5.74 Å and in 2/3 at 5.76 Å. The real crystal's pattern can be another.", "It is an altermagnet, of d-wave type. No translation or inversion takes one spin's atoms to the other's, but a twofold screw rotation does. So the two spins' bands are split, with a sign that changes across two surfaces through Γ. Of the orders that were searched, the best that isn't an altermagnet lies within 0.5 meV per Mn of it, which is too close to rank. That compares the best order of each sort on the structure and k-points of the search's rougher runs, and so leaves out what each gains by relaxing. An order that alternates from cell to cell is no altermagnet. For each of the 7 distinct ways to double the cell, the one that is most like this order was also run, with no atom moved from this order's own relaxed structure. The lowest of those, which alternates across the (110) planes, lies 0.5 meV per Mn lower. The energy that is given for the best other order counts the lowest of the doubled cells too.", "The splittings leave out spin–orbit coupling, and are between each band and the same band of the other spin at its k-point. A mean splitting is over a mesh of 251 k-points that is skewed to keep off the planes where symmetry allows no splitting. The largest splitting found in the top 1 eV of the filled states is 0.11 eV, between −1.09 and −0.98 eV from the valence top, at a point near k = (0.41, 0.18, −0.69). Bands are paired in order of energy, which understates a splitting where they cross. Here k is in the reciprocal axes of the conventional cell."]}, "run_times": {"this_property": ["r²SCAN+U single point with band energies (20 atoms, 150 k-points, bands at 125 k-points, spin-polarised): 1.9 min on 16 vCPUs (Intel Xeon).", "r²SCAN+U single point, 8 runs (spin-polarised): from 49 s to 2.4 min (both of those: 40 atoms, 32 k-points) on 16 vCPUs (Intel Xeon), summing to 10 min.", "Together these used 3.3 vCPU-hours."]}}